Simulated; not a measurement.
{"material": "amorphous Ge₂₉Sb₇Te₆₄", "nominal_atomic_percent": {"Ge": 29.0, "Sb": 7.0, "Te": 64.0}, "how_its_cells_were_made": "A learned potential (a NEP) cooled 6 melts of about 100 atoms (starting temperature 1200 K) at 0.7 to 6.3 K/ps, under 0.3 GPa, and another, PET-MAD, annealed them. VASP, in r²SCAN+rVV10 without spin, then relaxed each glass's atoms and volume at 0 K. The melts were cooled under a load, which was chosen to bring six trial glasses near their measured densities. So fast a quench leaves more disorder than a real glass has, and the composition may really crystallise or unmix.", "remarks": ["Some of these results are doubtful; see the notes after them."], "cell": "Number 2 of 5. One cell's values scatter about the glass's.", "atoms_in_the_cell": {"Ge": 29, "Sb": 6, "Te": 63}, "structure": {"method": "A learned potential's quench, last relaxed in r²SCAN+rVV10 by our DFT code.", "cubic_cell_side_angstrom": 14.798, "positions_angstrom": {"Ge": [[2.18, 13.04, 6.55], [7.22, 11.18, 3.54], [5.16, 10.79, 2.04], [6.59, 7.11, 2.57], [10.67, 8.11, 11.89], [8.6, 9.02, 7.11], [9.71, 13.61, 3.51], [12.12, 11.27, 6.82], [10.14, 12.35, 9.63], [14.59, 12.04, 3.95], [13.46, 9.33, 9.78], [3.08, 0.7, 14.62], [1.2, 7.88, 3.22], [10.65, 6.83, 9.82], [13.63, 12.94, 1.25], [12.54, 1.04, 13.06], [5.1, 0.4, 10.7], [10.94, 5.91, 0.39], [4.55, 10.08, 12.79], [9.83, 3.29, 9.35], [8.94, 2.23, 1.31], [2.89, 11.98, 2.19], [10.26, 8.77, 3.15], [10.68, 2.09, 6.19], [5.68, 3.96, 5.98], [2.05, 7.46, 11.14], [4.72, 11.34, 10.64], [7.29, 8.71, 10.56], [2.94, 7.24, 4.87]], "Sb": [[5.25, 14.52, 4.76], [3.03, 14.67, 9.06], [2.66, 3.92, 1.67], [13.43, 5.11, 3.01], [3.03, 3.87, 12.24], [0.37, 3.14, 6.32]], "Te": [[10.4, 2.61, 13.69], [9.73, 7.26, 5.19], [7.96, 0.43, 5.55], [3.9, 9.63, 5.61], [13.08, 0.74, 1.0], [12.53, 4.11, 6.37], [9.47, 4.79, 2.24], [2.22, 13.02, 14.61], [5.61, 9.64, 8.84], [6.67, 13.07, 10.64], [7.87, 3.38, 11.1], [6.88, 4.96, 0.67], [4.0, 1.81, 6.27], [0.73, 10.79, 6.21], [13.94, 7.44, 4.8], [1.24, 6.09, 6.63], [5.8, 11.65, 14.44], [8.11, 6.62, 9.18], [12.11, 7.92, 1.49], [2.19, 9.07, 13.24], [13.15, 8.67, 12.32], [9.22, 10.32, 11.47], [0.58, 6.3, 1.21], [9.18, 6.66, 13.46], [9.14, 13.31, 14.33], [1.21, 2.5, 14.15], [4.37, 8.36, 1.61], [7.51, 13.82, 1.89], [8.53, 0.74, 12.55], [4.48, 5.35, 3.83], [13.37, 1.15, 9.93], [8.31, 9.57, 1.6], [4.95, 12.49, 6.69], [5.99, 7.89, 12.68], [0.85, 10.23, 2.01], [12.85, 4.3, 14.57], [11.09, 12.08, 1.49], [0.65, 5.46, 11.99], [6.56, 8.72, 5.21], [14.06, 12.81, 13.39], [8.97, 4.09, 7.04], [9.43, 11.78, 7.04], [3.37, 4.79, 8.09], [10.5, 0.84, 8.76], [11.87, 4.58, 10.32], [14.4, 0.23, 7.3], [11.9, 8.2, 7.96], [5.23, 1.19, 13.22], [1.15, 8.86, 9.12], [12.93, 11.92, 9.46], [6.18, 2.27, 9.18], [4.31, 6.28, 10.33], [1.35, 1.92, 10.11], [4.46, 1.58, 1.84], [12.52, 13.83, 5.68], [2.32, 12.32, 10.45], [0.3, 2.77, 3.53], [4.15, 5.44, 14.39], [11.91, 10.69, 3.95], [11.03, 1.24, 2.86], [2.04, 13.87, 3.87], [11.47, 13.49, 12.43], [7.29, 2.64, 4.01]]}}, "density": {"method": "The volume that VASP's r²SCAN+rVV10 gave after the learned potential's quench.", "known_error": "It was about 4% under the measured density in 32 chalcogenide glasses and films.", "g_per_cm3": 5.57}, "thermal_conductivity": {"method": "Calculated by the harmonic theory of Allen and Feldman, in r²SCAN+rVV10 without spin, by our plane-wave PAW DFT code. That relaxed the cell's atoms again at its volume, to 0.003 eV/Å, and found its force constants by perturbation theory, at 300 eV and Γ. They were interpolated to 4×4×4 wavevectors. The long-ranged forces of the Born charges are left out in this cell, and the levels there are smeared by 0.05 eV. A mode's diffusivity sums its couplings to the others by the heat flux, and we gave that sum's delta function a Gaussian's standard deviation of 0.3 meV, which is four spacings of the lower half of the modes. The modes have Bose–Einstein statistics, and the structure is frozen at every temperature. Anharmonicity, the long free paths of sound waves, any electrons' heat and a film's interfaces are left out.", "known_error": "It usually reads low, and it failed its check on changes. For about 35 chalcogenide glasses and films at room temperature, it gave a median of about 0.75 of the measured value, and 0.6 to 1.15 for eight in ten. Most bulk selenides read about 0.7, as did Ge₂Sb₂Te₅, the best-measured film, while one laboratory's films and two Te-rich glasses mostly read high. It followed the changes among bulk Ge–Ga–Se glasses, but among like tellurides it did worse than assuming none. Other temperatures are unchecked, and many such glasses soften or crystallise below 600 K.", "cautions": ["Some of these results are doubtful; see the notes after them."], "at_300_k_w_per_m_k": 0.154, "along_x_y_and_z_at_300_k_w_per_m_k": [0.16, 0.149, 0.154], "by_temperature_w_per_m_k": {"100 K": 0.145, "150 K": 0.15, "200 K": 0.153, "250 K": 0.154, "300 K": 0.154, "400 K": 0.155, "500 K": 0.155, "600 K": 0.155}, "notes_on_the_results": {"cautions": ["In this cell, some interpolated modes away from Γ are imaginary, and are left out.", "Its response to a field was very uneven, or off by over 10% by the program's estimate, so it was run again without the field."]}}, "notes_on_the_results": {"remarks": ["3 of the 6 melts showed Bragg peaks at first, and ended amorphous only when cooled again, faster.", "1 of the 6 melts ended with crystallites or stacked layers, and is left out."]}, "run_times": ["r²SCAN+rVV10 relaxation, perturbation theory with a field and Allen–Feldman sums in our DFT code (98 atoms): 1,502 s on 16 vCPUs (AMD EPYC).", "r²SCAN+rVV10 relaxation, perturbation theory and Allen–Feldman sums in our DFT code (98 atoms): 1,025 s on 16 vCPUs (AMD EPYC)."]}